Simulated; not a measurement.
{"formula": "Na2Tl2P2S6", "space_group": "C2/m", "property": "band gap under pressure", "method": {"name": "r²SCAN+rVV10, from cells of slightly less and more volume with the shape and atoms relaxed, at 0 K", "program": "dft", "known_error": "In our tests of r²SCAN on nine mostly stiff crystals without moments, the gap's dE/d ln V was on average 1.0 eV from the measured one and its dE/dP 7 meV per GPa, though a soft crystal's error per GPa can be many times that."}, "notes": ["The slopes leave out spin–orbit coupling, which can change them.", "The remaining notes are on the crystal's structure and ground state.", "The gap in r²SCAN+rVV10 is typically 20 to 30% too narrow, by our tests.", "With spin–orbit coupling a gap in r²SCAN+rVV10 is usually too narrow, so it needn't be nearer the real one than the gap without."], "values": {"gap_slope_with_pressure_meV_per_GPa": -45.3, "gap_slope_with_log_volume_eV": 1.1, "least_direct_gap_slope_with_log_volume_eV": -1.47, "hydrostatic_bulk_modulus_GPa": 24.3}, "structure": {"cell": {"a": 6.603, "b": 11.541, "c": 8.277, "beta": 106.66}, "sites": [["Na", "4g", 0, 0.1665, 0], ["Tl", "4h", 0, 0.317, 0.5], ["P", "4i", 0.4433, 0, 0.8576], ["S", "4i", 0.2899, 0, 0.2205], ["S", "8j", 0.2289, 0.3536, 0.2091]], "relaxed_in": "r²SCAN+rVV10", "starting_structure": "a calculated one, made by putting other elements into a structure from the Materials Project or the Crystallography Open Database and relaxing it with the learned potential PET-OMat"}, "ground_state": {"method": "r²SCAN+rVV10", "program": "dft", "energy_above_hull_meV_per_atom": 15, "band_gap_eV": 2.06, "band_gap_with_spin_orbit_eV": 1.9, "magnetic_order": "none"}, "notes_on_the_results": {"notes": ["With 2% less and more volume (steps of 0.02 in ln V), and the shape and atoms relaxed, the pressure changes by +0.50 and −0.47 GPa, which is a bulk modulus of 24.3 GPa. Each 1% of volume changes a by 0.67%, b by 0.06% and c by 0.14%, and the angles too.", "The r²SCAN+rVV10 gap changes by −21 meV when squeezed and by +23 meV when stretched, so dE/d ln V is 1.10 eV and dE/dP is −45.3 meV per GPa.", "The least direct gap changes by +33 meV when squeezed and by −26 meV when stretched, so its dE/d ln V is −1.47 eV and its dE/dP is 60.4 meV per GPa."]}, "run_times": {"this_property": ["r²SCAN+rVV10 relaxation in a fixed cell, 9 runs (12 atoms, 180 k-points): from 9 s (1 step) to 33 s (5 steps) on 16 vCPUs (Intel Xeon), summing to 3.3 min.", "r²SCAN+rVV10 single point with band energies, 3 runs (12 atoms): from 6 s (40 k-points, bands at 45 k-points) to 7 s (30 k-points, bands at 57 k-points) on 16 vCPUs (Intel Xeon), summing to 19 s.", "Together these used 58 vCPU-minutes."]}}